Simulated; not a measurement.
{"material": "amorphous Mg₀.₉Ga₀.₁O₁.₀₅ on GaN", "family": "amorphous insulators on GaN and silicon carbide", "design": {"channel": "GaN", "host": "Mg", "guest": "Ga", "share": 0.1, "nitrogen": 0}, "what": "one cell of amorphous Mg₀.₉Ga₀.₁O₁.₀₅", "formula": "Ga6Mg58O67", "method": "Quenched from the melt with the learned potential PET-MAD, which also gave the vibrations, and relaxed with its cell in r²SCAN (our DFT code). The gap with vibrations is from one snapshot, so its difference from the gap at rest is noisy. A gap is at Γ. It passes over one filled level for every 20 anions, and up to as many empty ones that are spread over fewer than ten atoms. The optical permittivity is from r²SCAN in VASP.", "check_against_measurements": {"summary": "Barriers for holes were compared with 18 photoemission values from three groups, mostly of simple oxides on GaN. A change of insulator within one group's values was 0.63 eV off, against 1.03 eV for predicting no change, but among the metal oxides alone it was hardly better than predicting no change. Barriers for electrons failed the same check (1.6 eV off, no better than no change), and oxynitrides, the interface's own dipole and the other properties are unchecked.", "properties": {"barrier for holes": {"bar": "missed, with an error in a change of 0.63 eV, where 0.5 was allowed and predicting no change gives 1.03", "least_change_taken_as_resolved": "0.65 eV"}}, "failed": {"barrier for electrons": "an error in a change of 1.63 eV, against a bar of 0.50 and 1.60 for predicting no change"}}, "known_limit": "Against 12 measured cases on GaN and SiC, ten of this method's conduction edges were within about 0.8 eV, as often high as low. MgO's was about 3 eV too low, and that of an oxide of Al and Ti 1.5 eV too high. So a change in the barrier for electrons between insulators was no better than predicting none.", "caveats": ["By our own rule, a cell is partly crystallised if its cations' strongest Bragg peak is over half a perfect crystal's. Glassy ones have 0.15 to 0.4 of it, and some lie between.", "The hybrid's gaps of these glasses can miss those of real films by about 2 eV either way. Silica's is 9.9 eV against a measured 8.9 (Afanas'ev and Stesmans, 2000), and MgO's barriers on GaN are 2.3 eV for holes and 0.1 for electrons, against a measured 1.2 and 2.8 (Supardan and colleagues, 2019)."], "quench_ps": 14.7, "partly_crystallised": false, "density_g_cm3": 3.144, "optical_permittivity_zz": 2.953, "gap_ev": {"r2scan": 3.162, "hse06": 4.147, "dielectric_dependent_pbe0": 5.704, "dielectric_dependent_pbe0_with_vibrations": 5.488}, "cations": {"Ga": {"anions_around": 4.0, "median_bond_angstrom": 1.855}, "Mg": {"anions_around": 4.586, "median_bond_angstrom": 2.027}}, "largest_force_left_ev_angstrom": 0.037, "structure_from_learned_potential": {"lattice_angstrom": [[11.528, 0.0, 0.0], [0.0, 11.528, 0.0], [0.0, 0.0, 11.528]], "sites_fractional": [["O", 0.6405, 0.7358, 0.7488], ["O", 0.8982, 0.5643, 0.1458], ["Ga", 0.5938, 0.7437, 0.9007], ["O", 0.2841, 0.4258, 0.5804], ["O", 0.5305, 0.4638, 0.7196], ["Mg", 0.6245, 0.8787, 0.6352], ["O", 0.8148, 0.0358, 0.9239], ["Mg", 0.3804, 0.7352, 0.0313], ["O", 0.6599, 0.6029, 0.5317], ["Mg", 0.6498, 0.4712, 0.8558], ["O", 0.8691, 0.8137, 0.1694], ["Mg", 0.8101, 0.871, 0.0066], ["Mg", 0.5017, 0.0057, 0.8505], ["Mg", 0.8188, 0.7504, 0.7387], ["O", 0.5974, 0.2308, 0.5652], ["Ga", 0.8201, 0.6063, 0.516], ["O", 0.0085, 0.7985, 0.7193], ["Mg", 0.3187, 0.3126, 0.6966], ["Mg", 0.7959, 0.0426, 0.7521], ["O", 0.4229, 0.1871, 0.742], ["Mg", 0.2446, 0.8529, 0.2412], ["Ga", 0.0925, 0.9284, 0.6855], ["Mg", 0.6726, 0.8544, 0.2015], ["Mg", 0.265, 0.1614, 0.4803], ["O", 0.1245, 0.5957, 0.5355], ["O", 0.8797, 0.1521, 0.6416], ["Mg", 0.4119, 0.2327, 0.9225], ["O", 0.0801, 0.0522, 0.8037], ["O", 0.7063, 0.2437, 0.0867], ["Mg", 0.5943, 0.6303, 0.1196], ["Mg", 0.7301, 0.0707, 0.372], ["O", 0.6603, 0.6934, 0.2856], ["O", 0.5049, 0.7766, 0.5125], ["O", 0.6594, 0.7859, 0.0431], ["O", 0.7491, 0.0227, 0.1976], ["O", 0.2519, 0.8464, 0.4141], ["Mg", 0.2597, 0.3911, 0.0563], ["O", 0.4123, 0.3066, 0.0826], ["Mg", 0.9199, 0.9639, 0.227], ["Mg", 0.6657, 0.7755, 0.4384], ["Mg", 0.3707, 0.4489, 0.4341], ["Mg", 0.3533, 0.8194, 0.7736], ["O", 0.0281, 0.9819, 0.5537], ["Mg", 0.6519, 0.5185, 0.3335], ["Mg", 0.1102, 0.9542, 0.4106], ["Mg", 0.0409, 0.1869, 0.6958], ["Mg", 0.8877, 0.609, 0.9831], ["O", 0.2877, 0.8652, 0.0827], ["O", 0.6794, 0.9467, 0.4773], ["O", 0.3417, 0.6059, 0.3848], ["O", 0.2525, 0.9252, 0.6716], ["O", 0.056, 0.6599, 0.0009], ["O", 0.1917, 0.2376, 0.1611], ["Mg", 0.3523, 0.2222, 0.2126], ["Mg", 0.5165, 0.2597, 0.4161], ["Mg", 0.0697, 0.5394, 0.1343], ["O", 0.3078, 0.5777, 0.9904], ["Mg", 0.8397, 0.1753, 0.1595], ["O", 0.5159, 0.8872, 0.2735], ["O", 0.4064, 0.0567, 0.4828], ["Mg", 0.8959, 0.368, 0.3565], ["O", 0.5613, 0.1423, 0.3057], ["Mg", 0.8775, 0.4367, 0.752], ["O", 0.0891, 0.9254, 0.2422], ["Mg", 0.2722, 0.0814, 0.7524], ["Mg", 0.1893, 0.6809, 0.4047], ["Mg", 0.1325, 0.4083, 0.8414], ["O", 0.8976, 0.0215, 0.3798], ["Mg", 0.2983, 0.5896, 0.2177], ["Mg", 0.5774, 0.277, 0.7394], ["O", 0.8042, 0.2344, 0.4209], ["O", 0.3387, 0.2848, 0.3756], ["Ga", 0.4564, 0.019, 0.3334], ["O", 0.5387, 0.075, 0.0065], ["O", 0.1447, 0.5662, 0.775], ["O", 0.4764, 0.939, 0.6928], ["O", 0.9132, 0.324, 0.1953], ["O", 0.2008, 0.4559, 0.2135], ["O", 0.4612, 0.8363, 0.9125], ["O", 0.8449, 0.7504, 0.4469], ["O", 0.3818, 0.6563, 0.7267], ["Mg", 0.165, 0.3189, 0.3145], ["O", 0.8127, 0.472, 0.9124], ["Mg", 0.4137, 0.5227, 0.8483], ["Mg", 0.8615, 0.918, 0.5163], ["Mg", 0.143, 0.0843, 0.2085], ["Mg", 0.2007, 0.9321, 0.9546], ["O", 0.1375, 0.1223, 0.3783], ["O", 0.4385, 0.6713, 0.1756], ["O", 0.5407, 0.4251, 0.4224], ["O", 0.5805, 0.3168, 0.9039], ["O", 0.8551, 0.7491, 0.9004], ["Ga", 0.7645, 0.2405, 0.5761], ["Mg", 0.5307, 0.6525, 0.6412], ["O", 0.7434, 0.3687, 0.6716], ["Mg", 0.9794, 0.0495, 0.9509], ["O", 0.0919, 0.409, 0.0024], ["O", 0.041, 0.3308, 0.4355], ["Mg", 0.6171, 0.4413, 0.5744], ["O", 0.2079, 0.7904, 0.8635], ["O", 0.3412, 0.0521, 0.221], ["O", 0.0281, 0.3588, 0.7166], ["Mg", 0.6149, 0.1131, 0.1501], ["Mg", 0.6786, 0.1601, 0.934], ["O", 0.3018, 0.3673, 0.8593], ["O", 0.2046, 0.1938, 0.6379], ["Mg", 0.5725, 0.3552, 0.0732], ["O", 0.8233, 0.5165, 0.3829], ["O", 0.5546, 0.5898, 0.9429], ["Mg", 0.1087, 0.4144, 0.5639], ["O", 0.1547, 0.6923, 0.2318], ["Mg", 0.2625, 0.5806, 0.6405], ["Mg", 0.0381, 0.6472, 0.6649], ["Mg", 0.0198, 0.7891, 0.8853], ["Mg", 0.4617, 0.7277, 0.3404], ["Mg", 0.5137, 0.0916, 0.624], ["Mg", 0.3695, 0.8923, 0.5412], ["O", 0.7904, 0.8996, 0.6719], ["Mg", 0.0462, 0.7908, 0.1323], ["Mg", 0.8048, 0.4227, 0.1055], ["Mg", 0.8424, 0.6704, 0.2707], ["O", 0.9894, 0.1161, 0.1075], ["O", 0.3228, 0.0528, 0.9155], ["Mg", 0.0435, 0.2802, 0.097], ["Ga", 0.1873, 0.6399, 0.9104], ["O", 0.6388, 0.1086, 0.7704], ["O", 0.6497, 0.4749, 0.164], ["O", 0.8791, 0.5926, 0.6648], ["Mg", 0.9785, 0.1515, 0.4524], ["O", 0.0375, 0.9045, 0.0009], ["Mg", 0.399, 0.9907, 0.0647]]}, "structure_after_r2scan": {"lattice_angstrom": [[11.511, -0.178, 0.12], [-0.178, 11.552, 0.105], [0.12, 0.105, 11.522]], "sites_fractional": [["O", 0.6409, 0.7361, 0.7493], ["O", 0.8934, 0.5634, 0.1483], ["Ga", 0.5936, 0.743, 0.9015], ["O", 0.2839, 0.4296, 0.5813], ["O", 0.5305, 0.4658, 0.7196], ["Mg", 0.6261, 0.88, 0.6372], ["O", 0.8173, 0.0367, 0.9235], ["Mg", 0.3775, 0.7367, 0.0327], ["O", 0.6615, 0.6076, 0.5361], ["Mg", 0.649, 0.4729, 0.8533], ["O", 0.8676, 0.8142, 0.1692], ["Mg", 0.8136, 0.8683, 0.0057], ["Mg", 0.5039, 0.006, 0.8514], ["Mg", 0.8207, 0.752, 0.7392], ["O", 0.5981, 0.2296, 0.5626], ["Ga", 0.8219, 0.6065, 0.5175], ["O", 0.0102, 0.7981, 0.7196], ["Mg", 0.3231, 0.3154, 0.6944], ["Mg", 0.7986, 0.0435, 0.7514], ["O", 0.4233, 0.189, 0.7407], ["Mg", 0.2423, 0.8543, 0.2438], ["Ga", 0.0927, 0.9317, 0.6838], ["Mg", 0.6693, 0.8529, 0.2009], ["Mg", 0.2651, 0.1602, 0.4796], ["O", 0.123, 0.5951, 0.5385], ["O", 0.8814, 0.1548, 0.636], ["Mg", 0.4107, 0.2358, 0.92], ["O", 0.0804, 0.0541, 0.8005], ["O", 0.7106, 0.2441, 0.0857], ["Mg", 0.5909, 0.6262, 0.1173], ["Mg", 0.7317, 0.067, 0.3731], ["O", 0.6558, 0.6922, 0.2877], ["O", 0.4999, 0.7723, 0.5125], ["O", 0.6592, 0.7845, 0.0428], ["O", 0.7489, 0.0218, 0.2001], ["O", 0.2473, 0.8484, 0.4165], ["Mg", 0.2601, 0.395, 0.055], ["O", 0.4123, 0.311, 0.0785], ["Mg", 0.9204, 0.9649, 0.2243], ["Mg", 0.6651, 0.7684, 0.4434], ["Mg", 0.3719, 0.4501, 0.434], ["Mg", 0.3554, 0.8201, 0.7739], ["O", 0.0278, 0.9853, 0.5537], ["Mg", 0.6527, 0.5173, 0.3304], ["Mg", 0.107, 0.9561, 0.4094], ["Mg", 0.0424, 0.1882, 0.6927], ["Mg", 0.8854, 0.6074, 0.9841], ["O", 0.2876, 0.8646, 0.0852], ["O", 0.6823, 0.9391, 0.4768], ["O", 0.338, 0.6056, 0.384], ["O", 0.2529, 0.9278, 0.6724], ["O", 0.0545, 0.6594, 0.0028], ["O", 0.1937, 0.2389, 0.1585], ["Mg", 0.3531, 0.2248, 0.2112], ["Mg", 0.5192, 0.261, 0.4138], ["Mg", 0.0646, 0.5359, 0.1347], ["O", 0.3054, 0.5778, 0.9907], ["Mg", 0.8406, 0.1754, 0.1621], ["O", 0.5115, 0.8901, 0.2705], ["O", 0.4049, 0.0565, 0.4818], ["Mg", 0.8974, 0.3696, 0.357], ["O", 0.5617, 0.1442, 0.3041], ["Mg", 0.8774, 0.4347, 0.7525], ["O", 0.0888, 0.9256, 0.2418], ["Mg", 0.2702, 0.0833, 0.7536], ["Mg", 0.1877, 0.6811, 0.4064], ["Mg", 0.1325, 0.4078, 0.8401], ["O", 0.8998, 0.0221, 0.3774], ["Mg", 0.2927, 0.5903, 0.2194], ["Mg", 0.5822, 0.2741, 0.7383], ["O", 0.8038, 0.2317, 0.4181], ["O", 0.341, 0.2864, 0.374], ["Ga", 0.4537, 0.0201, 0.3318], ["O", 0.5416, 0.073, 0.0085], ["O", 0.1424, 0.5672, 0.7763], ["O", 0.4778, 0.9386, 0.6929], ["O", 0.9156, 0.3248, 0.1962], ["O", 0.1947, 0.455, 0.2127], ["O", 0.4632, 0.8351, 0.9119], ["O", 0.848, 0.7501, 0.4445], ["O", 0.3803, 0.6564, 0.7305], ["Mg", 0.1648, 0.3147, 0.3154], ["O", 0.8112, 0.4705, 0.9122], ["Mg", 0.4123, 0.5234, 0.8494], ["Mg", 0.8618, 0.9169, 0.5146], ["Mg", 0.1442, 0.085, 0.2072], ["Mg", 0.2033, 0.9296, 0.9575], ["O", 0.138, 0.1263, 0.3759], ["O", 0.4374, 0.6705, 0.1737], ["O", 0.5412, 0.4266, 0.4256], ["O", 0.5841, 0.3139, 0.9017], ["O", 0.856, 0.7474, 0.9007], ["Ga", 0.7647, 0.2407, 0.5734], ["Mg", 0.5302, 0.6504, 0.6445], ["O", 0.7439, 0.3674, 0.6688], ["Mg", 0.9827, 0.0508, 0.9506], ["O", 0.0912, 0.4099, 0.0013], ["O", 0.0401, 0.3305, 0.4375], ["Mg", 0.6189, 0.444, 0.5748], ["O", 0.2095, 0.7906, 0.8666], ["O", 0.3398, 0.0542, 0.2212], ["O", 0.0274, 0.3576, 0.7178], ["Mg", 0.6176, 0.1092, 0.1505], ["Mg", 0.6819, 0.1606, 0.9329], ["O", 0.3014, 0.3681, 0.8576], ["O", 0.2075, 0.1957, 0.6366], ["Mg", 0.5753, 0.352, 0.0699], ["O", 0.8207, 0.5143, 0.3871], ["O", 0.5549, 0.5866, 0.9428], ["Mg", 0.1085, 0.4159, 0.5633], ["O", 0.1515, 0.6925, 0.2347], ["Mg", 0.2626, 0.5825, 0.6403], ["Mg", 0.0381, 0.6473, 0.6678], ["Mg", 0.0226, 0.7889, 0.8859], ["Mg", 0.4628, 0.7263, 0.3383], ["Mg", 0.509, 0.0919, 0.6229], ["Mg", 0.3681, 0.8898, 0.5405], ["O", 0.7929, 0.9016, 0.6728], ["Mg", 0.0456, 0.7901, 0.1335], ["Mg", 0.8036, 0.4181, 0.1067], ["Mg", 0.8407, 0.672, 0.2708], ["O", 0.9889, 0.1152, 0.1085], ["O", 0.324, 0.0534, 0.9166], ["Mg", 0.0459, 0.2805, 0.099], ["Ga", 0.1862, 0.6381, 0.911], ["O", 0.6416, 0.1083, 0.7707], ["O", 0.648, 0.4722, 0.1637], ["O", 0.878, 0.5921, 0.6661], ["Mg", 0.9768, 0.1518, 0.4537], ["O", 0.0373, 0.905, 0.0004], ["Mg", 0.3987, 0.9929, 0.0677]]}, "run_times": ["r²SCAN and HSE06 on the channel's crystal in our DFT code (4 atoms): 11 s on 16 vCPUs (Intel Xeon).", "melt, quench and vibrations of the glass with PET-MAD, 6 runs (131 atoms): 2,876 to 3,607 s each on 4 vCPUs (AMD EPYC).", "r²SCAN relaxation of the glass in our DFT code, 6 runs (131 atoms): 133 to 671 s each on 16 vCPUs (AMD EPYC, Intel Xeon).", "levels of the glass in our DFT code, once with HSE06 and twice with dielectric-dependent PBE0, 6 runs (131 atoms): 381 to 1,175 s each on 16 vCPUs (AMD EPYC).", "melt and quench of the insulator on the channel with PET-MAD, 10 runs (308 atoms): 598 to 1,970 s each on 16 vCPUs (AMD EPYC, Intel Xeon).", "r²SCAN relaxation of the stack in our DFT code, 10 runs (398 atoms): 412 to 1,269 s each on 16 vCPUs (Intel Xeon)."]}